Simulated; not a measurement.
{"formula": "AgIn2AsS2", "space_group": "I-4m2", "property": "point defect", "of": {"defect": "Ag vacancy"}, "method": {"name": "r²SCAN+rVV10 supercell at one k-point, searched from several starting structures in PBEsol, corrected for its size, and set against HSE06's band edges", "program": "VASP 6.6.1, with our DFT code for the band edges and the permittivity, and pydefect 0.10.1 for the correction"}, "notes": ["Charges from +1 to −1 were calculated, in a supercell of 54 atoms whose images lie 12.5 Å apart. There, at one mean-value k-point, away from Γ, VASP relaxed eight defect structures with PBEsol, and then, with r²SCAN+rVV10, the best at each charge that the defect held. A relaxation stops, often at its first step in the second functional, once it is predicted to gain under 4 meV more in the first or 8 meV in the second, and that gain is counted. One that runs out of steps may have up to 50 meV left. The size correction (after Kumagai and Oba) uses a static permittivity of 9.9 to 12.2 by axis, from our DFT code's perturbation theory with r²SCAN. That functional gives this crystal a direct gap of only 0.28 eV, so the permittivity is a rough one, from a coarse k-mesh that avoids the points of high symmetry.", "The remaining notes are on the crystal's structure and ground state.", "r²SCAN+rVV10 puts Cu's and Ag's filled d levels too high, so such a compound's gap is typically 0.6 to 1.1 eV too narrow, and can close."], "caution": "Some of these results are doubtful; see the notes after them.", "structure": {"cell": {"a": 4.153, "c": 17.762}, "sites": [["Ag", "2a", 0, 0, 0], ["In", "4e", 0, 0, 0.3378], ["As", "2c", 0, 0.5, 0.25], ["S", "4f", 0, 0.5, 0.5826]], "relaxed_in": "r²SCAN+rVV10", "starting_structure": "a calculated one, made by putting other elements into a structure from the Materials Project or the Crystallography Open Database and relaxing it with the learned potential PET-OMat"}, "values": {"host_band_gap_eV": 0.8, "stable_charges": [0, -1], "transition_levels": [{"charges": "0/-1", "above_valence_band_eV": 0.06, "below_conduction_band_eV": 0.74, "kind": "shallow acceptor"}], "formation_energy_with_fermi_level_at_valence_band_top_eV": {"0": 1.31, "-1": 1.37}, "formation_energy_with_fermi_level_in_mid_gap_eV": 0.97, "growth_for_these_energies": {"favours_the_defect": "most", "chemical_potentials_from_elements_at_0_K_eV": {"Ag": 0.0}, "in_equilibrium_with": ["the phases into which the crystal would decompose, in its place", "elemental Ag"]}}, "ground_state": {"method": "r²SCAN+rVV10", "program": "our DFT code", "energy_above_hull_meV_per_atom": 54, "magnetic_order": "none"}, "notes_on_the_results": {"notes": ["Aligned by the mean electrostatic potential, HSE06's valence-band top lies 0.35 eV below r²SCAN+rVV10's, and its conduction-band bottom 0.22 eV above r²SCAN+rVV10's, whose gap is 0.23 eV with the supercell's settings. Unless it is said below, a deep level stays put while those edges move, so its depth changes by that edge's shift.", "The level (0/−1) is shallow: no deeper state of its hole was found by a search that began in PBEsol, and a hydrogen-like model with a calculated band mass of 0.53 free-electron masses binds it by roughly 0.056 eV.", "At a charge of −1, its 4 nearest S (at first 2.54 Å away) move about 0.15 Å inwards.", "These energies put the crystal 54 meV per atom above its competing phases of other formulas, so it is taken as level with them, which narrows the chemical potentials' range or fixes them.", "With the Fermi level at the valence-band top, the formation energy is 2.46 eV at a charge of +1. By these runs that charge is never stable, and in a larger cell the defect may not keep it.", "No growth is in equilibrium with so unstable a crystal. Its own atoms' chemical potentials are on average 0.05 eV higher than those that are used, and one element's may be many times that, which would shift the formation energies, but not the levels."], "on_the_method": {"known_error": "This sort of defect wasn't checked systematically, but donors' levels deeper than 0.1 eV were 0.4 eV from measured ones on average, and anion vacancies' 0.6 eV; formation energies were 0.5 eV off for Schottky and Frenkel pairs, nearly all in halides, and a like calculation of neutral oxygen vacancies was 0.8 eV off."}}, "run_times": {"this_property": ["Our DFT code, r²SCAN single point, 2 runs (6 atoms): 6 s (64 k-points) and 10 s (243 k-points) on 4 vCPUs (Intel Xeon).", "Our DFT code, r²SCAN single point with band energies, 3 runs (6 atoms, 144 k-points): from 9 s (bands at 3 k-points) to 32 s (bands at 87 k-points) on 4 vCPUs, summing to 57 s.", "Our DFT code, HSE06 single point, 2 runs (6 atoms, 147 k-points): 35 to 60 s each on 16 vCPUs (AMD EPYC).", "Our DFT code, HSE06 single point with band energies (6 atoms, 147 k-points, bands at 3 k-points): 84 s on 16 vCPUs (AMD EPYC).", "Our DFT code, r²SCAN single point with band energies (6 atoms, 147 k-points, bands at 4 k-points): 7 s on 4 vCPUs (AMD EPYC).", "Our DFT code, r²SCAN DFPT permittivity and Born charges with their ground state (6 atoms, 64 k-points): 3.4 min on 4 vCPUs (AMD EPYC).", "Our DFT code, r²SCAN DFPT Γ-point phonons with their ground state (6 atoms, 64 k-points): 12 min on 4 vCPUs (AMD EPYC).", "pydefect, finite-size charge corrections, 7 runs: 2 to 3 s each on 4 vCPUs (AMD EPYC), summing to 15 s.", "Its runs, timed or not, include those on the perfect crystal, and any on an element, but not those behind its hull of competing phases."]}}